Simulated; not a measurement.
{"formula": "ScZr2NiCu2Al3", "space_group": "Amm2", "property": "plasma frequency and Fermi velocity", "method": {"name": "r²SCAN", "program": "The DFT code and BoltzTraP2 26.3.1", "known_error": "In our tests on 28 metals, its plasma frequencies missed the measured ones by 13% in the median and were mostly too high, most of all in the magnets Fe and FeSn, at 1.7 and 2.6 times the measured."}, "notes": ["BoltzTraP2 interpolated the bands from 235 irreducible k-points. The sums over the Fermi surface are at 300 K, without spin–orbit coupling. The plasma frequency is Drude's, unscreened. All electrons are taken to have one mean free path λ, which isn't calculated. Correlations that make electrons heavier are left out."], "values": {"plasma_frequency_eV": 3.01, "rms_fermi_velocity_1e5_m_per_s": 3.12, "resistivity_times_mean_free_path_1e-16_ohm_m2": 17.9, "lowest_plasma_frequency_eV": 2.62, "highest_plasma_frequency_eV": 3.52, "resistivity_times_mean_free_path_along_best_axis_1e-16_ohm_m2": 13.2, "resistivity_times_mean_free_path_along_worst_axis_1e-16_ohm_m2": 22.9}, "structure": {"cell": {"a": 3.981, "b": 11.213, "c": 6.561}, "sites": [["Sc", "2a", 0, 0, 0], ["Zr", "4d", 0, 0.2045, 0.3846], ["Ni", "2a", 0, 0, 0.5929], ["Cu", "4e", 0.5, 0.1658, 0.0912], ["Al", "2b", 0.5, 0, 0.3511], ["Al", "4e", 0.5, 0.1217, 0.711]], "relaxed_in": "r²SCAN", "starting_structure": "a calculated one from the Open Quantum Materials Database"}, "ground_state": {"method": "r²SCAN", "program": "dft", "energy_above_hull_meV_per_atom": 4, "magnetic_order": "none"}, "notes_on_the_results": {"notes": ["The plasma frequency is 3.52 eV along a, 2.81 along b and 2.62 along c, with a root mean square of 3.01. On their own k-mesh, these sums have 0.58 states per eV and atom at the Fermi level.", "The resistivity times λ is 13.2 × 10⁻¹⁶ Ω m² along a, 20.7 along b and 22.9 along c, with a harmonic mean of 17.9."]}, "run_times": {"this_property": ["r²SCAN single point with band energies (9 atoms, 300 k-points, bands at 92 k-points): 32 s on 4 vCPUs (AMD EPYC).", "r²SCAN single point with band energies, 2 runs (9 atoms, 300 k-points): 15 s (bands at 235 k-points) and 17 s (bands at 320 k-points) on 16 vCPUs (AMD EPYC).", "BoltzTraP2, band interpolation and Boltzmann transport, 2 runs (9 atoms, 6 bands): 3 s (235 irreducible k-points) and 4 s (92 irreducible k-points) on 4 vCPUs (Intel Xeon).", "Together these used 11 vCPU-minutes."]}}